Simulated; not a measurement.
{"formula": "NiPd2Sn4", "space_group": "R-3m", "property": "relaxed structure and formation energy", "method": {"name": "r²SCAN", "program": "dft", "known_error": "On alloys and other crystals with few anions or none in our tests, it missed measured formation enthalpies by 0.05 eV per atom and volumes by 1.5% on average. Its competing phases and elements may have used any of our builds. Put on one zero, their energies agreed within 0.13 meV per atom in nine of ten, but about one magnetic run in fifty ended in another state."}, "notes": ["A learned potential took the relaxation's first steps, and DFT finished it. No distortion of lower symmetry was looked for, except any that an order of spins or orbitals brings, so the crystal may be unstable against one.", "The values with spin–orbit coupling rest on a further run, with no atom moved. All the others leave it out.", "The hull is built from a list of measured and predicted phases of these elements, in the same method. Most of those were relaxed by a learned potential and then loosely by DFT, which in a few left the potential's cell as it was.", "In our tests the cohesive energies of 22 transition metals missed by 0.4 eV per atom on average, and a compound carries its elements' errors in proportion.", "The states at the Fermi level are averaged over about 0.1 eV.", "A label such as Sn1 counts that element's sites, in the structure's order.", "Our list of phases has no other structure of this formula, so none was compared.", "r²SCAN puts grey tin, the reference for Sn, about 0.1 eV per atom too far below white tin, the metal (against the real difference in Mehl et al., arXiv:2010.07168). So a metal's formation energy can be about 0.1 eV too high for each Sn atom, as our fit to measured intermetallics also finds, with a wide scatter. That changes its energy above the hull only where elemental Sn is a competing phase."], "structure": {"cell": {"a": 4.21, "c": 27.664}, "sites": [["Ni", "3a", 0, 0, 0], ["Pd", "6c", 0, 0, 0.0938], ["Sn", "6c", 0, 0, 0.1995], ["Sn", "6c", 0, 0, 0.3739]], "relaxed_in": "r²SCAN", "before_relaxation": {"source": "a calculated one from the Alexandria database", "space_group": "R-3m", "cell": {"a": 4.262, "c": 27.965}, "sites": [["Ni", "3a", 0, 0, 0], ["Pd", "6c", 0, 0, 0.0937], ["Sn", "6c", 0, 0, 0.1998], ["Sn", "6c", 0, 0, 0.3744]]}}, "values": {"formation_energy_eV_per_atom": -0.314, "energy_above_hull_meV_per_atom": 34, "cohesive_energy_eV_per_atom": 4.01, "band_gap_eV": 0.0, "states_at_fermi_level_per_eV_per_atom": 0.34, "unenhanced_sommerfeld_coefficient_mJ_per_K2_per_mol_of_atoms": 0.79, "density_g_per_cm3": 8.76, "volume_Å3_per_atom": 20.22, "magnetic_order": "none", "formation_energy_with_spin_orbit_eV_per_atom": -0.309, "band_gap_with_spin_orbit_eV": 0.0, "states_at_fermi_level_with_spin_orbit_per_eV_per_atom": 0.34, "dimensions_of_bonding": 3, "is_polar": false, "nearest_neighbours_Å": {"Ni–Pd": 2.6, "Pd–Sn": 2.67, "Ni–Sn": 2.68}, "neighbours": {"Ni": "2 Pd at 2.60 Å and 6 Sn at 2.68 Å", "Pd": "1 Ni at 2.60 Å and 7 Sn (3 at 2.67, 3 at 2.84 and 1 at 2.92 Å)", "Sn1": "4 Pd (3 at 2.67 and 1 at 2.92 Å) and 3 Sn at 3.04 Å", "Sn2": "3 Ni at 2.68 Å, 3 Pd at 2.84 Å and 3 Sn at 3.31 Å"}, "lowest_mixture_of_other_formulas": [{"formula": "PdSn2", "space_group": "Fm-3m", "share_of_atoms": 0.429, "formation_energy_eV_per_atom": -0.338, "structure_is_by_analogy": true}, {"formula": "NiSn", "space_group": "P6_3/mmc", "share_of_atoms": 0.286, "formation_energy_eV_per_atom": -0.21}, {"formula": "PdSn", "space_group": "Pnma", "share_of_atoms": 0.286, "formation_energy_eV_per_atom": -0.503, "structure_is_from": "the Materials Project"}], "energy_above_that_mixture_meV_per_atom": 34}, "notes_on_the_results": {"notes": ["The formation energy is relative to ferromagnetic fcc Ni, fcc Pd (ferromagnetic in r²SCAN, unlike the real metal; the moments lower that metal by about 10 meV per Pd atom) and grey Sn.", "The PdSn₂ in the mixture lies 7 meV per atom below a measured form, which is in space group I4_1/acd (COD 1536200).", "The relaxed crystal is itself among the listed phases, one from Alexandria.", "No lower state came from starting with parallel or opposed spins."]}, "run_times": {"relaxation_and_ground_state": ["The learned potential PET-OMat, first guess at the structure, which DFT may not use (7 atoms): 12 s on 4 vCPUs (AMD EPYC).", "r²SCAN single point, 10 runs: from 6 s (7 atoms, 100 k-points, spin-polarised) to 1.7 min (14 atoms, 196 k-points, spin-polarised, light settings) on 4 vCPUs, summing to 4.7 min.", "r²SCAN relaxation (7 atoms, 338 k-points, 5 steps): 19 s on 4 vCPUs (Intel Xeon Platinum 8488C).", "r²SCAN single point with band energies (7 atoms, 392 k-points, bands at 180 k-points): 17 s on 4 vCPUs (Intel Xeon 6975P-C).", "r²SCAN single point with density of states (7 atoms, 196 k-points, 1,568-point k-mesh for the density of states): 14 s on 4 vCPUs (Intel Xeon 6975P-C).", "r²SCAN+SOC single point with density of states (7 atoms, 196 k-points, 1,568-point k-mesh for the density of states): 52 s on 4 vCPUs (Intel Xeon 6975P-C).", "Together these used 26 vCPU-minutes."]}}